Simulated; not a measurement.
{"formula": "BaTaVO6", "space_group": "P3", "property": "relaxed structure and formation energy", "method": {"name": "r²SCAN", "program": "dft", "known_error": "On oxides and halides in our tests, it missed measured formation enthalpies by 0.07 eV per atom and volumes by 1% on average. Its competing phases and elements may have used one too. Put on one zero, their energies agreed within 0.13 meV per atom in nine of ten, but about one magnetic run in fifty ended in another state."}, "notes": ["A learned potential took the relaxation's first steps, and DFT finished it. No distortion of lower symmetry was looked for, except any that an order of spins or orbitals brings, so the crystal may be unstable against one.", "The values with spin–orbit coupling rest on a further run, with no atom moved. All the others leave it out.", "The hull is built from a list of measured and predicted phases of these elements, in the same method. Most of those were relaxed by a learned potential and then loosely by DFT, which in a few left the potential's cell as it was.", "In our tests the cohesive energies of 22 transition metals missed by 0.4 eV per atom on average, and a compound carries its elements' errors in proportion.", "A label such as O1 counts that element's sites, in the structure's order.", "The formation energy is relative to bcc Ba, bcc Ta, bcc V and O₂ molecules.", "Our list of phases has no other structure of this formula, so none was compared.", "In our tests on thirteen oxides of pentavalent V, the gap in r²SCAN was from 13% narrower than the measured one to 30% wider, and more often wider."], "structure": {"cell": {"a": 5.196, "c": 5.696}, "sites": [["Ba", "1a", 0, 0, 0], ["Ta", "1b", "1/3", "2/3", 0.4582], ["V", "1c", "2/3", "1/3", 0.5405], ["O", "3d", 0.398, 0.0158, 0.3049], ["O", "3d", 0.4083, 0.3977, 0.6917]], "relaxed_in": "r²SCAN", "before_relaxation": {"source": "a calculated one from the Alexandria database", "space_group": "P3", "cell": {"a": 5.26, "c": 5.767}, "sites": [["Ba", "1a", 0, 0, 0], ["Ta", "1b", "1/3", "2/3", 0.4647], ["V", "1c", "2/3", "1/3", 0.5328], ["O", "3d", 0.3984, 0.0143, 0.3058], ["O", "3d", 0.4054, 0.3959, 0.6918]]}}, "values": {"formation_energy_eV_per_atom": -3.003, "energy_above_hull_meV_per_atom": 78, "cohesive_energy_eV_per_atom": 6.53, "band_gap_eV": 2.91, "gap_is_direct": false, "least_direct_gap_eV": 2.93, "density_g_per_cm3": 5.8, "volume_Å3_per_atom": 14.8, "magnetic_order": "none", "formation_energy_with_spin_orbit_eV_per_atom": -3.002, "band_gap_with_spin_orbit_eV": 2.9, "least_direct_gap_with_spin_orbit_eV": 2.91, "dimensions_of_bonding": 3, "is_polar": true, "nearest_neighbours_Å": {"V–O": 1.76, "Ta–O": 1.89, "Ba–O": 2.67}, "neighbours": {"Ba": "6 O (3 at 2.67 and 3 at 2.73 Å) [BaO₆ octahedron, angles 82 to 99°; 6 more O at 3.56 to 3.61 Å]", "Ta": "6 O (3 at 1.89 and 3 at 2.10 Å) [TaO₆ octahedron, uneven bonds, angles 76 to 101°]", "V": "6 O (3 at 1.76 and 3 at 2.04 Å) [VO₆ octahedron, uneven bonds, angles 80 to 101°]", "O1": "1 Ta at 1.89 Å, 1 V at 2.04 Å (Ta–O–V 101°) and 1 Ba at 2.67 Å", "O2": "1 V at 1.76 Å, 1 Ta at 2.10 Å (V–O–Ta 103°) and 1 Ba at 2.73 Å"}, "shortest_distances_of_other_pairs_Å": {"Ta–V": 3.04, "Ba–Ta": 3.98, "Ba–V": 3.98}, "lowest_mixture_of_other_formulas": [{"formula": "BaTa2V2O11", "space_group": "R-3m", "share_of_atoms": 0.444, "formation_energy_eV_per_atom": -2.988, "structure_is_from": "OQMD"}, {"formula": "Ba2V2O7", "space_group": "P-1", "share_of_atoms": 0.306, "formation_energy_eV_per_atom": -3.049, "structure_is_from": "the Materials Project"}, {"formula": "BaTa2O6", "space_group": "Pbam", "share_of_atoms": 0.25, "formation_energy_eV_per_atom": -3.283, "structure_is_by_analogy": true}], "energy_above_that_mixture_meV_per_atom": 78}, "notes_on_the_results": {"notes": ["Through its 6 O, Ba shares corners with 6 Ta and 6 V. Through its 6 O, Ta shares edges with 3 V, and corners with 6 Ba. Through its 6 O, V shares edges with 3 Ta, and corners with 6 Ba.", "No moments survive from a start with parallel spins.", "The band gap is indirect, from Γ to a point near k = (0.67, −0.33, 0.13). The least direct gap lies at Γ. Here k is in the reciprocal axes of the conventional cell."]}, "run_times": {"relaxation_and_ground_state": ["The learned potential PET-OMat, first guess at the structure, which DFT may not use (9 atoms): 12 s on 4 vCPUs (AMD EPYC).", "r²SCAN single point, 3 runs (9 atoms): from 10 s (4×4×4 k-mesh) to 17 s (7×7×7 k-mesh) on 4 vCPUs (AMD EPYC), summing to 41 s.", "r²SCAN relaxation (9 atoms, 81 k-points, 9 steps): 17 s on 4 vCPUs (AMD EPYC).", "r²SCAN single point with band energies, 3 runs (9 atoms, 81 k-points): from 11 s (bands at 21 k-points) to 19 s (bands at 90 k-points) on 4 vCPUs (AMD EPYC), summing to 42 s.", "r²SCAN+SOC single point with band energies (9 atoms, 4×4×4 k-mesh, bands at 8 k-points): 17 s on 4 vCPUs (AMD EPYC).", "Together these used 8.6 vCPU-minutes."]}}